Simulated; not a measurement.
{"formula": "C12H18Al2Cl6S2", "space_group": "C2/c", "property": "point defect", "of": {"defect": "H vacancy", "site_is_one_of": [["H", "8f", 0.0116, 0.0043, 0.8645], ["H", "8f", 0.0505, 0.5077, 0.216], ["H", "8f", 0.0711, 0.0855, 0.6313], ["H", "8f", 0.0952, 0.2941, 0.674], ["H", "8f", 0.1137, 0.4485, 0.0235], ["H", "8f", 0.1783, 0.4296, 0.6319], ["H", "8f", 0.1562, 0.5674, 0.9805], ["H", "8f", 0.2485, 0.1299, 0.9518], ["H", "8f", 0.224, 0.1174, 0.7992]]}, "method": {"name": "DD-RSH-CAM supercell at one k-point, with the atoms held where r²SCAN+rVV10 left them after a search in PBEsol, and corrected for its size", "program": "VASP 6.6.1, with our DFT code for the band gap and the permittivities, and pydefect 0.10.1 for the correction"}, "notes": ["The remaining notes are on the crystal's structure and ground state.", "In a crystal of molecules, the gap in r²SCAN+rVV10 was typically 35 to 45% narrower than by G₀W₀ in our tests."], "caution": "Some of these results are doubtful; see the notes after them.", "structure": {"cell": {"a": 18.17, "b": 10.844, "c": 13.141, "beta": 127.4}, "sites": [["Al", "8f", 0.1364, 0.1983, 0.2145], ["C", "8f", 0.0261, 0.1825, 0.7267], ["C", "8f", 0.0281, 0.4059, 0.7307], ["C", "8f", 0.0481, 0.0659, 0.6894], ["C", "8f", 0.0541, 0.2946, 0.7086], ["C", "8f", 0.1721, 0.5109, 0.0601], ["C", "8f", 0.2415, 0.0659, 0.8824], ["H", "8f", 0.0116, 0.0043, 0.8645], ["H", "8f", 0.0505, 0.5077, 0.216], ["H", "8f", 0.0711, 0.0855, 0.6313], ["H", "8f", 0.0952, 0.2941, 0.674], ["H", "8f", 0.1137, 0.4485, 0.0235], ["H", "8f", 0.1783, 0.4296, 0.6319], ["H", "8f", 0.1562, 0.5674, 0.9805], ["H", "8f", 0.2485, 0.1299, 0.9518], ["H", "8f", 0.224, 0.1174, 0.7992], ["S", "8f", 0.1393, 0.0273, 0.3265], ["Cl", "8f", 0.0052, 0.2511, 0.3969], ["Cl", "8f", 0.1742, 0.1346, 0.099], ["Cl", "8f", 0.2298, 0.329, 0.3543]], "relaxed_in": "r²SCAN+rVV10", "starting_structure": "a measured one from the Crystallography Open Database"}, "values": {"host_band_gap_eV": 7.02, "stable_charges": [1, 0, -1], "transition_levels": [{"charges": "+1/0", "above_valence_band_eV": 0.73, "below_conduction_band_eV": 6.29}, {"charges": "0/-1", "above_valence_band_eV": 5.42, "below_conduction_band_eV": 1.6}]}, "ground_state": {"method": "r²SCAN+rVV10", "program": "our DFT code", "energy_above_hull_meV_per_atom": 57, "magnetic_order": "none"}, "notes_on_the_results": {"notes": ["Charges from +3 to −1 were calculated, in a supercell of 80 atoms whose images lie 10.6 Å apart. There, at one mean-value k-point, away from Γ, VASP relaxed ten defect structures with PBEsol, and then, with r²SCAN+rVV10, the best at each charge that the defect held. A relaxation stops, often at its first step in the second functional, once it is predicted to gain under 4 meV more in the first or 8 meV in the second, and that gain is counted. One that runs out of steps may have up to 50 meV left. The size correction (after Kumagai and Oba) uses a static permittivity of 3.1 to 3.6 by axis. Of the nine sites that H has, only three were calculated.", "VASP then ran DD-RSH-CAM on three of the defect's structures and on the perfect cell, with the atoms held. Those are the states that were stable in r²SCAN or might become so, and the hybrid hasn't tested any other charge. The valence-band top is the perfect cell's highest level, moved by r²SCAN's step from its k-point to the true top, and the gap of 7.0 eV is DD-RSH-CAM's by our DFT code. DD-RSH-CAM's share of exact exchange falls from 100% at short range to 37% at long range, which is the inverse of the crystal's electronic permittivity, and is half way between at 0.4 Å.", "As the Fermi level rises through the gap, the defect's charge goes from +1 to 0, then −1. (+1/0) lies 0.73 eV above the valence-band top and 6.29 eV below the conduction-band bottom. (0/−1) lies 5.42 eV above the valence-band top and 1.60 eV below the conduction-band bottom.", "Counting from the valence-band top, the study from r²SCAN+rVV10's energies, in HSE06's gap of 5.2 eV, has (+1/0) at 0.10 eV; (0/−1) at 4.36 eV. That puts (+1/0) 5.10 eV and (0/−1) 0.83 eV below HSE06's conduction-band bottom.", "At a charge of +1, its nearest C (at first 1.08 Å away) moves about 0.3 Å outwards. At a charge of 0, with one unpaired electron and 65% of the atoms' spin on one C, its nearest C (at first 1.08 Å away) moves about 0.05 Å outwards. At a charge of −1, its nearest C (at first 1.08 Å away) moves by under 0.05 Å on average.", "At a charge of 0, DD-RSH-CAM leaves a force of 0.9 eV/Å, net of any in the perfect cell, on an atom, so that state might gain up to some tenths of an eV by relaxing.", "It didn't settle on every site, so a lower one may have been missed.", "In the study in r²SCAN, the last hole at a charge of +1 is bound hardly more deeply, if at all, than one that traps itself in the perfect crystal, which gains perhaps 0.25 eV with its self-interaction avoided. So it may belong or pass to the host, and that charge may not be stable. In the study in r²SCAN, the last electron at a charge of −1 is bound hardly more deeply, if at all, than one that traps itself in the perfect crystal, which gains 1.07 eV with its self-interaction avoided. So it may belong or pass to the host, and that charge may not be stable.", "The remaining notes are on the crystal's structure and ground state.", "The crystal's relaxation moved far from the starting structure.", "Its volume ends 8% smaller than in the measured structure from which it began. The calculation leaves out thermal and zero-point expansion."], "on_the_method": {"known_error": "This sort of defect wasn't checked systematically, but donors' levels deeper than 0.1 eV were 0.4 eV from measured ones on average, and anion vacancies' 0.2 eV."}}, "run_times": {"this_property": ["Our DFT code, r²SCAN DFPT permittivity and Born charges with their ground state (80 atoms, 16 k-points, further k-points of its own for the field's response): 51 s on 16 vCPUs (AMD EPYC).", "Our DFT code, RPA@r²SCAN dielectric matrix at one q-point with its ground state (80 atoms, 1 k-point, 4,290 empty bands, 100 eV screening cutoff): 4.9 min on 16 vCPUs (AMD EPYC).", "Our DFT code, DD-RSH-CAM single point (80 atoms, 9 k-points): 3.8 min on 32 vCPUs (Intel Xeon).", "Our DFT code, DD-RSH-CAM's screened stand-in single point with band energies (80 atoms, 9 k-points, bands at 3 k-points): 6.4 min on 32 vCPUs (Intel Xeon).", "Our DFT code, r²SCAN single point, 2 runs (80 atoms): 9 s (16 k-points) and 35 s (45 k-points) on 16 vCPUs.", "Our DFT code, r²SCAN single point with band energies, 4 runs (80 atoms): from 20 s (3×3×3 k-mesh, bands at 4 k-points) to 49 s (16 k-points, bands at 48 k-points) on 16 vCPUs (Intel Xeon), summing to 2.1 min.", "Our DFT code, HSE06 single point with band energies (80 atoms, 9 k-points, bands at 3 k-points): 4.8 min on 32 vCPUs (Intel Xeon).", "Our DFT code, r²SCAN DFPT Γ-point phonons, permittivity and Born charges with their ground state (80 atoms, 16 k-points, further k-points of its own for the field's response): 2.6 min on 16 vCPUs (AMD EPYC).", "pydefect, finite-size charge corrections, 12 runs: 2 to 3 s each on 4 vCPUs (AMD EPYC), summing to 28 s.", "Its runs, timed or not, include those on the perfect crystal, and the semilocal search for the defect's structures."]}}